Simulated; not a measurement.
{"formula": "Ni2FeSe3", "space_group": "P2_1/m", "property": "orbital make-up of the electronic states", "method": {"name": "r²SCAN+rVV10, with Löwdin's projections of the states", "program": "our DFT code", "known_error": "In our tests on 61 crystals, our DFT code and VASP agreed within 0.05 eV on a centre and 1 point on a share nine times in ten, but another choice of orbitals often changes a share by 10 to 60% of itself, and typically moves a centre by 0.1 eV, or by 0.3 for an early metal's d and 0.7 for a metal's p."}, "notes": ["Our DFT code projects the states on free atoms' orbitals, made orthogonal by Löwdin's method, and our own script averages over energy, so counts and shares are approximate.", "A shell's centre is the mean energy of the middle 80% of its filled states, over all its element's atoms, and its marks are the means around their 10% and 90% points. Its count includes its share of the bonds, so a formally empty shell has one too.", "Energies are from the Fermi level, and states are counted down to −12 eV, or −17 for Se 4p. A shell may have gaps between its marks, so its centre is a mean and needn't be a level. Weight in a distant band can pull a mark far out, and the centre too.", "Densities of states are of both spins, and are converged to about 5%, except beside narrow peaks and in dips. Those at the Fermi level are averaged over about 0.1 eV, so beside a steep edge they take in its tail.", "The rest of the states lies in shells that aren't named, such as most elements' outer s, or in no orbital, as between the atoms. Most metals' empty p shells aren't projected on, so their neighbours' counts and shares take in part of that weight.", "These states are calculated without spin–orbit coupling, which would split Se 4p.", "The remaining notes are on the crystal's structure and ground state.", "Without a U, r²SCAN+rVV10 can turn an insulating sulfide or selenide with moments into a metal, as r²SCAN did GaV₄S₈ in our tests, though most such metals had no gap in HSE06 either.", "r²SCAN+rVV10 can give a metal moments that are too large, or that the real one lacks, and can choose the wrong order."], "structure": {"cell": {"a": 6.745, "b": 3.524, "c": 9.28, "beta": 102.71}, "sites": [["Ni", "2e", 0.0565, 0.25, 0.4246], ["Ni", "2e", 0.5976, 0.25, 0.0869], ["Fe", "2e", 0.219, 0.25, 0.7077], ["Se", "2e", 0.5705, 0.25, 0.8286], ["Se", "2e", 0.7231, 0.25, 0.4925], ["Se", "2e", 0.9502, 0.25, 0.1694]], "relaxed_in": "r²SCAN+rVV10", "starting_structure": "a calculated one from the Alexandria database"}, "values": {"filled_shells": {"Ni 3d": {"electrons_per_atom": 8.8, "centre_eV": -2.24, "lower_mark_eV": -4.4, "upper_mark_eV": -0.7}, "Fe 3d": {"electrons_per_atom": 6.5, "centre_eV": -3.6, "lower_mark_eV": -5.4, "upper_mark_eV": -1.0}, "Se 4p": {"electrons_per_atom": 4.5, "centre_eV": -3.97, "lower_mark_eV": -6.2, "upper_mark_eV": -0.9}}, "states_at_the_fermi_level_per_eV_per_atom": 0.58, "mean_states_per_eV_per_atom_in_ranges_from_the_fermi_level": {"−1.5 to 0 eV": 0.94, "−0.3 to 0 eV": 0.69, "0 to 0.3 eV": 0.54, "0 to 1.5 eV": 0.75}, "shares_at_the_fermi_level_percent": {"Ni 3d": 47, "Se 4p": 35, "Fe 3d": 12, "the rest": 5}, "states_at_the_fermi_level_per_eV_per_atom_of_its_element": {"Ni 3d": 0.83, "Fe 3d": 0.43, "Se 4p": 0.41}}, "ground_state": {"method": "r²SCAN+rVV10", "program": "our DFT code", "energy_above_hull_meV_per_atom": 83, "magnetic_order": "ferrimagnetic"}, "notes_on_the_results": {"notes": ["Within 1.5 eV of the Fermi level the density of states, per eV and atom and averaged over about 0.1 eV, is highest (1.48) at the lower end of that range. Within 1.5 eV of the Fermi level it is lowest (0.42) at the upper end of that range."]}, "run_times": {"this_property": ["Our DFT code, r²SCAN+rVV10 single point with density of states (12 atoms, 240 k-points, 1,520-point k-mesh for the density of states, spin-polarised): 2.2 min on 16 vCPUs (AMD EPYC)."]}}